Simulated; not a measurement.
{"fragment": "Al(Me-amd)Cl", "formula": "AlC4H9N2Cl", "abbreviations": {"Me-amd": "N,N'-dimethylacetamidinate, C4H9N2"}, "face": "η₂-CuAl(001)", "about": "Part of a network of reactions for the thermal atomic layer deposition of CuAl on itself. The slab was cut from the crystal at rev-vdW-DF2's lattice (a = 12.064, b = 4.085, c = 6.914 Å), and is 11.3 Å thick, with its lowest 70% of atoms held and Al and Cu outermost. That cell is monoclinic, with β = 124.9°. In rev-vdW-DF2 it had the lowest surface energy of 43 endings of 6 low-index faces that aren't polar, each in its smallest cell, at chemical potentials midway between those of the film's equilibria with its two neighbouring solids. In rev-vdW-DF2's tests of this slab with Cl, CO and an adatom, a finer k-mesh than the energies' moved an energy of adsorption by up to 0.02 eV (1.6%), a wider cell (where the site was the same) by 0.01 eV (1.1%), and more held layers by 0.05 eV (3.6%), where the percentages are of those energies' mean size. The film is taken to be this form of the crystal, though it may grow in another, or be amorphous.", "method": "Plane-wave PAW DFT. rev-vdW-DF2 made the structures and vibrations, from starts that learned potentials proposed, and r²SCAN+rVV10, optB88-vdW and RPBE are single points on those structures. optB88-vdW is close kin to rev-vdW-DF2, so their agreement shows little, and RPBE has no dispersion, so it binds large fragments too weakly. A star marks what is adsorbed. Each fragment is alone in its cell on a clean face, where a film that grows is crowded and rough. Energies are electronic, with no zero-point energy unless they say so. The slab is Al60Cu55, with its lowest 80 atoms held, in a cell of 1.23 nm² by 30 Å, with a dipole correction. Its k-mesh is 2×2 shifted for structures and 3×3 shifted for energies, which are extrapolated from a Gaussian smearing of 0.2 eV. Each energy had a search for lower electronic states. rev-vdW-DF2's also tested for a magnet, and the other methods have spin only where it found one. Free molecules and solids were relaxed in rev-vdW-DF2 too, in cells and meshes of their own, and each method has one cutoff for them and the slab. Atoms count as bonded within 1.22 times the sum of their covalent radii plus 0.1 Å, and hollows of different stacking aren't told apart. Wavenumbers are with the slab held still, so by the reduced mass the stretch of a bond to one of its atoms is too low, by up to about half where that atom is much the lighter.", "search": "The learned potential PET-MAD relaxed 112 starts, which were made by docking it at random sites. It then tried 96 changes to the lowest. Another learned potential relaxed 144 more starts. DFT relaxed 3 of the proposed structures.", "known_errors": ["Against 9 binding energies of H, O and small molecules on Ru, Rh and Ir, derived from measurements, the mean absolute error was 0.33 eV (29% of the mean size) in rev-vdW-DF2, 0.49 (43%) in r²SCAN+rVV10, 0.33 (29%) in optB88-vdW and 0.29 (25%) in RPBE. In rev-vdW-DF2, all of them were too strong. RPBE's error is mostly that of NH₃ and two alkanes, which it binds too weakly or not at all. In rev-vdW-DF2, 7 differences between them of over 0.2 eV (0.61 on average) were 25% off, and 100% had the right sign. So rev-vdW-DF2 missed our pass mark (0.2 eV and 25%, with differences under 50% off and 85% right in sign). Trends between faces are barely tested. No measured case had a halogen, a precursor or a large ligand, or was on Mo or a compound.", "In all 26 whole reactions that were checked against tabulated enthalpies (of metal halides, carbonyls and RuO₄), all four methods put the way from the gaseous precursor to the film too far uphill, by a mean 1.6 to 1.9 eV a molecule (47% to 57% of the mean size). Their spread doesn't show this error, and how it's shared among the steps is unknown.", "A random 75 early fragments were searched again, about three times as hard and from another seed. In rev-vdW-DF2 that found a state over 0.1 eV lower (3% of a mean formation energy) in 6 of them, by at most 0.8 eV. The larger ones among them had had about 50 to 65 starts on PET-MAD, where later ones have 112."], "formation_energy_eV": {"reaction": "Al(solid) + 4 CH4(g) + 2 NH3(g) + HCl(g) → Al(Me-amd)Cl* + 7 H2(g)", "rev-vdW-DF2": 0.12, "r²SCAN+rVV10": 0.56, "optB88-vdW": -0.33, "RPBE": 2.6, "range": "2.93 eV, 325% of their mean size (0.89 eV without RPBE)", "signs": "differ"}, "in_rev-vdW-DF2": {"bonded": "Al to 2 Al and 1 Cu; N to 1 Al (×2); C to 1 Al", "bonds_to_the_slab_Å": {"Al1–Cu(s)": [2.38], "Al1–Al(s)": [2.86, 2.86], "N6–Al(s)": [1.99], "C7–Al(s)": [2.08], "N12–Al(s)": [1.99]}, "own_bonds_Å": {"Al1–N6": 1.95, "C2–N6": 1.48, "Al1–C7": 2.51, "N6–C7": 1.55, "C7–C8": 1.52, "Al1–N12": 1.95, "C7–N12": 1.55, "N12–C13": 1.48, "Al1–Cl17": 2.14}, "bader_charge_e": -1.05, "bader_charges_e": {"Al1": 2.16, "C2": 0.31, "N6": -1.49, "C7": -0.09, "C8": 0.02, "N12": -1.49, "C13": 0.31, "Cl17": -0.83}, "work_function_eV": {"clean": 4.09, "with_it": 4.12}, "d_band_centre_of_the_bonded_atoms_when_clean_eV": -3.45, "largest_move_of_a_slab_atom_Å": 0.47, "poses_and_their_eV_above_it_on_the_structures_mesh": [["Al to 2 Al and 1 Cu; N to 1 Al (×2); C to 1 Al", 0.0], ["Al to 2 Al and 1 Cu; N to 1 Al (×2)", 0.59]], "structure_Å": "Al1 0.00 0.00 2.12; C2 -1.04 2.74 2.89; H3 -0.99 3.82 2.63; H4 -0.72 2.61 3.93; H5 -2.10 2.44 2.82; N6 -0.27 1.92 1.94; C7 1.27 2.15 1.90; C8 1.74 2.95 3.10; H9 2.84 3.07 3.06; H10 1.32 3.97 3.06; H11 1.48 2.51 4.08; N12 1.81 0.69 1.94; C13 2.91 0.41 2.89; H14 2.64 0.63 3.93; H15 3.82 0.98 2.63; H16 3.15 -0.66 2.82; Cl17 -0.50 -0.85 4.01; Cu(s) -0.38 -0.65 -0.14; Al(s) -1.20 1.74 0.19; Al(s) 2.10 -0.21 0.19; Al(s) 1.85 3.13 0.16"}, "run_times": ["a search for a fragment's poses with the learned potential PET-MAD (132 atoms): 1,270 s on 16 vCPUs (AMD EPYC).", "relaxations with a learned potential, and not DFT (132 atoms): 27 s on one shared H100.", "rev-vdW-DF2 relaxation of a slab, 4 runs (115 to 132 atoms): 109 to 250 s each on 16 vCPUs (AMD EPYC, Intel Xeon).", "rev-vdW-DF2 single point on a slab, with a search for lower electronic states, 3 runs (115 to 132 atoms): 36 to 521 s each on 16 vCPUs (AMD EPYC).", "r²SCAN+rVV10 single point on a slab, with a search for lower electronic states, 2 runs (115 to 132 atoms): 228 to 860 s each on 16 vCPUs (AMD EPYC, Intel Xeon).", "optB88-vdW single point on a slab, with a search for lower electronic states, 2 runs (115 to 132 atoms): 99 to 135 s each on 16 vCPUs (AMD EPYC, Intel Xeon).", "RPBE single point on a slab, with a search for lower electronic states, 2 runs (115 to 132 atoms): 80 to 85 s each on 16 vCPUs (AMD EPYC).", "rev-vdW-DF2 force constants of an adsorbate by finite differences in the DFT code, 3 runs (132 atoms): 811 to 1,385 s each on 16 vCPUs (AMD EPYC, Intel Xeon)."]}